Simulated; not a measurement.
{"material": "amorphous Si₄₆Se₅₄", "family": "selector and phase-change alloys", "design": {"base": "Se", "second": "Si", "second_percent": 46, "third": null, "third_percent": 0, "fourth": null, "fourth_percent": 0}, "nominal_atomic_percent": {"Se": 54.0, "Si": 46.0}, "method": "One cell of this glass, which learned potentials quenched from the melt and DFT then relaxed. One cell's values scatter about the glass's. The melts were cooled under a load, which was chosen to bring six trial glasses near their measured densities. So fast a quench leaves more disorder than a real glass has, and the composition may really crystallise or unmix. VASP then calculated the cells in r²SCAN+rVV10 at one k-point, without spin. A cell counts as relaxed if no force is over 0.15 eV/Å. A learned potential proposes how the ions follow a strain or a field, and directions in which it slides are pinned. That can leave one cell's modulus a fifth too high. The moduli are Voigt's averages, an upper bound. Neighbours are counted within 0.4 Å of the sum of their covalent radii but not across four-membered rings, and their means are over the atoms. The mean bond length averages each kind of bond's median. The formation energy is from the elements' crystals and molecules, whose runs had their own cutoff and k-meshes, with no correction. The electrons' responses are plain r²SCAN's. The spectrum is of independent electrons on a finer mesh, with the empty bands raised by HSE06's shift. Tauc's line is fitted where α is 100,000 to 400,000 per cm. The index is at 1550 nm, from that spectrum alone. The index leaves out the defects' absorption, below the Tauc gap or under 0.25 eV in r²SCAN. A nearly gapless cell's index can be a fifth from the others'.", "check_against_measurements": {"summary": "Against measurements on chalcogenide films and glasses, this method's mean error, and its root-mean-square error in a change, were: density 3% low and 4% (32 cases, and 1 with no value); Young's modulus 14% low and 20% (32 cases); index 7% high and 11% (18 cases); dielectric constant κ 4% high and 24% (8 cases, and 2 with no value); Tauc gap 22% low and 29% (27 cases). Over amorphous materials of all sorts, they were 1% high and 2% for 50 bond lengths, and 1% high and 13% for 53 coordination numbers. Between like materials the Tauc gap did no better than predicting no change. There were too few cases to judge dielectric constant κ. No formation energy or thermal conductivity was compared.", "properties": {"density": {"bar": "met", "least_change_taken_as_resolved": "10%"}, "Young's modulus": {"bar": "missed, with an error in a change of 20%, against a bar of 13% and 44% for predicting no change", "least_change_taken_as_resolved": "22%"}, "refractive index": {"bar": "missed, with an error in a change of 11%, against a bar of 3.5% and 22% for predicting no change", "least_change_taken_as_resolved": "13%"}, "mean bond length": {"bar": "missed, with an error in a change of 2.7% among films, against a bar of 2% and 22% for predicting no change", "least_change_taken_as_resolved": "4%"}, "mean coordination number": {"bar": "missed, with an error in a change of 13% (15% among films), against a bar of 10% and 69% for predicting no change", "least_change_taken_as_resolved": "17%"}}, "failed": {"Tauc gap, between like materials": "an error in a change of 29%, against a bar of 9% and 24% for predicting no change"}}, "atoms_in_the_cell": {"Se": 54, "Si": 46}, "density_g_per_cm3": 3.365, "youngs_modulus_gpa": 32.491, "mean_coordination": 2.92, "mean_bond_length_angstrom": 2.319, "formation_energy_ev_per_atom": -0.265, "static_dielectric_constant": 8.419, "refractive_index": 2.482, "tauc_gap_ev": 2.064, "bulk_modulus_gpa": 22.215, "shear_modulus_gpa": 12.932, "electronic_dielectric_constant": 6.193, "hse06_gap_between_levels_at_gamma_ev": 1.483, "failures": [], "structure_from_the_learned_potential": {"cubic_cell_side_angstrom": 13.967, "positions_angstrom": {"Se": [[7.645, 1.233, 4.337], [12.808, 7.162, 2.427], [0.06, 2.491, 8.547], [3.319, 9.661, 7.371], [5.233, 0.243, 1.797], [8.752, 2.143, 7.433], [3.578, 1.579, 8.959], [5.557, 5.318, 11.581], [13.881, 8.694, 8.813], [6.632, 1.99, 10.579], [5.67, 11.803, 10.604], [9.427, 7.422, 1.56], [1.53, 6.533, 6.212], [1.191, 9.436, 0.516], [7.454, 3.228, 0.223], [9.564, 4.042, 11.036], [10.117, 10.433, 9.614], [11.347, 4.364, 0.441], [11.988, 12.489, 12.054], [13.861, 9.856, 5.566], [2.14, 11.465, 10.232], [12.758, 1.088, 0.411], [5.288, 9.001, 12.968], [0.997, 13.416, 6.62], [10.507, 7.17, 5.072], [11.487, 10.396, 0.768], [8.556, 7.662, 11.941], [3.199, 12.285, 13.537], [9.191, 13.82, 10.124], [4.418, 0.292, 5.447], [4.39, 3.315, 3.117], [1.986, 2.981, 5.928], [12.696, 12.894, 3.424], [9.706, 4.057, 3.646], [10.825, 6.937, 9.005], [3.098, 11.021, 3.698], [12.675, 4.337, 5.975], [1.128, 0.861, 11.913], [10.376, 13.038, 6.797], [6.764, 11.68, 4.636], [5.853, 7.866, 9.388], [8.319, 9.247, 6.929], [10.274, 10.457, 4.242], [5.176, 4.212, 6.879], [8.549, 11.144, 12.829], [6.448, 9.171, 2.401], [4.363, 6.059, 1.267], [3.952, 2.419, 12.953], [9.098, 13.666, 1.145], [6.761, 5.878, 4.156], [1.428, 0.891, 3.223], [13.374, 4.404, 11.116], [1.09, 5.542, 13.901], [12.111, 7.553, 12.655]], "Si": [[9.113, 5.424, 9.272], [3.721, 12.68, 11.351], [0.884, 13.349, 10.189], [3.383, 6.814, 4.878], [8.035, 6.597, 13.896], [5.995, 13.713, 3.898], [10.558, 4.964, 5.548], [12.591, 13.154, 9.937], [11.581, 2.965, 11.059], [7.286, 6.443, 10.462], [4.953, 10.248, 0.875], [4.755, 4.914, 4.743], [1.495, 0.734, 8.466], [6.63, 7.7, 7.234], [10.406, 8.192, 7.117], [5.345, 12.454, 0.365], [12.377, 9.657, 7.298], [7.021, 5.51, 6.419], [12.112, 1.428, 9.303], [6.022, 3.227, 12.359], [10.678, 12.654, 4.339], [10.913, 1.353, 7.272], [12.249, 2.127, 5.464], [5.96, 7.541, 0.638], [11.62, 11.635, 8.359], [6.789, 12.578, 12.442], [0.519, 1.284, 5.319], [8.963, 4.421, 7.168], [3.312, 1.033, 11.198], [2.937, 7.331, 2.606], [4.729, 8.481, 5.951], [7.886, 0.575, 11.838], [3.004, 9.559, 1.896], [12.945, 5.473, 13.072], [12.931, 2.954, 1.908], [1.285, 8.676, 6.971], [3.17, 1.865, 4.348], [12.37, 10.485, 2.997], [11.488, 8.156, 0.798], [0.891, 7.307, 1.395], [8.971, 1.531, 13.694], [9.939, 11.98, 11.248], [5.129, 10.097, 4.246], [11.214, 2.296, 13.297], [9.536, 0.485, 3.266], [11.127, 2.249, 3.39]]}}, "structure_relaxed_by_dft": {"cubic_cell_side_angstrom": 13.996, "positions_angstrom": {"Se": [[7.623, 1.275, 4.322], [12.854, 7.265, 2.465], [0.035, 2.533, 8.553], [3.361, 9.664, 7.349], [5.247, 0.161, 1.851], [8.777, 2.149, 7.437], [3.551, 1.61, 8.955], [5.641, 5.297, 11.635], [13.943, 8.677, 8.823], [6.627, 1.915, 10.652], [5.672, 11.797, 10.678], [9.441, 7.628, 1.539], [1.578, 6.552, 6.177], [1.232, 9.484, 0.497], [7.335, 2.986, 0.33], [9.55, 4.072, 11.081], [10.265, 10.396, 9.718], [11.31, 4.369, 0.471], [11.988, 12.66, 12.081], [13.881, 9.864, 5.581], [2.158, 11.513, 10.252], [12.866, 1.173, 0.39], [5.257, 8.976, 12.99], [0.954, 13.469, 6.628], [10.398, 7.177, 5.103], [11.62, 10.497, 0.727], [8.47, 7.816, 11.935], [3.184, 12.412, 13.584], [9.102, 13.733, 10.113], [4.416, 0.297, 5.486], [4.368, 3.315, 3.08], [1.967, 2.969, 5.917], [12.707, 13.078, 3.523], [9.711, 4.085, 3.632], [10.868, 6.904, 9.009], [3.146, 11.037, 3.703], [12.665, 4.366, 5.965], [1.114, 0.857, 11.898], [10.362, 13.068, 6.835], [6.782, 11.714, 4.765], [5.782, 7.728, 9.319], [8.346, 9.297, 7.078], [10.403, 10.481, 4.247], [5.182, 4.275, 6.827], [8.602, 11.163, 12.922], [6.499, 9.209, 2.398], [4.432, 6.067, 1.276], [3.879, 2.488, 12.918], [9.146, 13.635, 1.203], [6.798, 5.888, 4.1], [1.462, 0.876, 3.2], [13.343, 4.402, 11.176], [1.047, 5.568, 13.959], [12.115, 7.575, 12.702]], "Si": [[9.106, 5.442, 9.3], [3.738, 12.734, 11.386], [0.875, 13.377, 10.173], [3.401, 6.843, 4.816], [8.228, 6.402, 13.846], [6.012, 13.72, 3.963], [10.535, 4.966, 5.556], [12.597, 13.209, 9.936], [11.553, 2.962, 11.104], [7.325, 6.493, 10.506], [5.028, 10.2, 0.866], [4.779, 4.943, 4.666], [1.463, 0.762, 8.458], [6.668, 7.699, 7.209], [10.413, 8.192, 7.153], [5.33, 12.43, 0.386], [12.423, 9.65, 7.331], [7.068, 5.521, 6.363], [12.127, 1.457, 9.322], [6.024, 3.177, 12.423], [10.696, 12.681, 4.385], [10.939, 1.359, 7.281], [12.262, 2.144, 5.454], [6.124, 7.484, 0.561], [11.643, 11.65, 8.377], [6.812, 12.55, 12.517], [0.495, 1.29, 5.27], [8.973, 4.422, 7.198], [3.311, 1.051, 11.193], [2.977, 7.373, 2.546], [4.767, 8.486, 5.914], [7.909, 0.512, 11.893], [3.05, 9.6, 1.866], [12.921, 5.497, 13.136], [12.899, 3.013, 1.95], [1.31, 8.688, 6.963], [3.187, 1.858, 4.348], [12.559, 10.598, 2.943], [11.497, 8.239, 0.823], [0.891, 7.366, 1.4], [8.984, 1.465, 13.77], [9.961, 11.995, 11.305], [5.193, 10.124, 4.248], [11.213, 2.282, 13.362], [9.521, 0.469, 3.325], [11.109, 2.238, 3.398]]}}, "run_times": ["melt and quench on a learned NEP in LAMMPS, and an anneal on PET-MAD-S 1.6, 6 runs (100 atoms): 704 to 784 s each on 4 vCPUs (Intel Xeon).", "r²SCAN+rVV10 relaxation in VASP, 6 runs (100 atoms): 498 to 1,082 s each on 16 vCPUs (AMD EPYC, Intel Xeon).", "r²SCAN response to a field in VASP, 4 runs (100 atoms): 1,258 to 2,238 s each on 16 vCPUs (AMD EPYC, Intel Xeon).", "r²SCAN+rVV10 force constants in VASP, 4 runs (100 atoms): 417 to 714 s each on 16 vCPUs (AMD EPYC, Intel Xeon).", "r²SCAN+rVV10 elastic constants in VASP, 6 runs (100 atoms): 905 to 1,421 s each on 16 vCPUs (AMD EPYC, Intel Xeon).", "HSE06 levels in VASP, 4 runs (100 atoms): 92 to 186 s each on 16 vCPUs (AMD EPYC, Intel Xeon).", "r²SCAN optical spectrum in VASP, 4 runs (100 atoms): 433 to 584 s each on 16 vCPUs (AMD EPYC, Intel Xeon)."]}